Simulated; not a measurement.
{"formula": "SrB5O7F3", "space_group": "Cmc2_1", "property": "lattice thermal conductivity", "of": {"temperature_K": 300}, "method": {"name": "the phonons' Boltzmann equation with three-phonon, four-phonon and isotope scattering, and wave-like tunnelling between branches, on forces from r²SCAN", "program": "The DFT code, and phono3py 4.13, with our own scripts for the force constants, the four-phonon rates and the isotopes' scattering", "known_error": "In our test of r²SCAN near 300 K on 44 crystals that are bonded in three dimensions, it lay typically 13% above single crystals' measured values and 50% above polycrystals', and one in ten was off by a factor of 2. Our first tests had four-phonon rates from the quartic constants alone. With this record's method, on r²SCAN's or r²SCAN+rVV10's forces from the DFT code, 68 crystals' conductivities near 300 K lay a median of 12% above their measured values, and missed them by a factor of 1.3 on average. Most of those have no molecular ion."}, "notes": ["The crystal is taken as perfectly ordered, and any mixing of its elements on one kind of site, as in a solid solution, would usually lower the conductivity, and greatly if their masses differ widely.", "The conductivity is a mean over directions, for the perfect lattice as it is at 0 K, whether or not that survives to this temperature.", "The force constants were fitted to the forces in 70 randomly displaced supercells, with Born charges found by perturbation theory with r²SCAN.", "The strongest bonds set the cubic forces' share, which says little of a loosely held atom.", "The carriers' medians are weighted by the heat that each mode carries, and that of the free path needn't be the product of the other two. These medians follow whichever modes still carry the heat, so more scattering can raise them.", "Branches are counted from the lowest at each wavevector.", "The phonons' mesh has 150 wavevectors, and a listed mode's share of the heat is that of all its equivalent wavevectors together. The modes nearest Γ also stand for the longer waves that the mesh misses, so their shares, and those of the lowest frequencies, depend on the mesh.", "Tunnelling between branches is in the conductivity, and is left out of the shares of the heat and of the medians.", "An element's sites are numbered in the order in which the structure lists them.", "Wavevectors q are in the reciprocal axes of the conventional cell.", "The remaining notes are on the crystal's structure and ground state.", "The gap in r²SCAN is typically 20 to 30% too narrow, by our tests."], "caution": "Some of these results are doubtful; see the notes after them.", "structure": {"cell": {"a": 10.018, "b": 8.666, "c": 8.096}, "sites": [["Sr", "4a", 0, 0.2417, 0], ["B", "4a", 0, 0.1744, 0.3833], ["B", "8b", 0.1349, 0.3559, 0.5792], ["B", "8b", 0.2339, 0.2338, 0.3262], ["O", "4a", 0, 0.3082, 0.5037], ["O", "8b", 0.1145, 0.1765, 0.2761], ["O", "8b", 0.1493, 0.2881, 0.7417], ["O", "8b", 0.243, 0.3136, 0.471], ["F", "4a", 0, 0.0384, 0.481], ["F", "8b", 0.1316, 0.4806, 0.0928]], "relaxed_in": "r²SCAN", "starting_structure": "a calculated one from the Open Quantum Materials Database"}, "values": {"conductivity_W_per_m_K": null, "conductivity_by_axis_W_per_m_K": null, "isotopically_pure_conductivity_W_per_m_K": null, "conductivity_in_100_nm_grains_W_per_m_K": 2.1, "frequency_below_which_heat_is_carried_in_100_nm_grains_cm-1": {"50%": 77, "90%": 548}, "percent_of_heat_by_the_lowest_three_branches_in_100_nm_grains": 45, "lattice_thermal_diffusivity_mm2_per_s": null, "isochoric_heat_capacity_MJ_per_m3_K": 2.09, "heat_carriers": null, "frequency_below_which_heat_is_carried_cm-1": {"50%": 65, "90%": 500}, "percent_of_heat_by_frequency_cm-1": {"0 to 100": 66, "100 to 200": 13, "200 to 300": 6, "300 to 400": 1, "400 to 500": 5, "500 to 600": 4, "600 to 700": 2, "over 700": 3}, "percent_of_heat_by_branch": {"1": 17, "2": 16, "3": 16, "4": 9, "5": 6, "6": 1, "7 to 96": 34}, "modes_that_carry_the_most_heat": [{"branch": 4, "at": "q = (0, 0, 1/5)", "equivalent_wavevectors": 2, "frequency_cm-1": 46, "speed_km_per_s": 5.1, "lifetime_ps": null, "percent_of_heat": null}, {"branch": 3, "at": "q = (1/3, 0, 0)", "equivalent_wavevectors": 2, "frequency_cm-1": 59, "speed_km_per_s": 4.5, "lifetime_ps": null, "percent_of_heat": null}, {"branch": 3, "at": "q = (1/3, 1/5, 0)", "equivalent_wavevectors": 4, "frequency_cm-1": 61, "speed_km_per_s": 4.2, "lifetime_ps": null, "percent_of_heat": null}, {"branch": 2, "at": "q = (1/3, 1/5, 1/5)", "equivalent_wavevectors": 8, "frequency_cm-1": 55, "speed_km_per_s": 3.4, "lifetime_ps": null, "percent_of_heat": null}, {"branch": 2, "at": "q = (0, 1/5, 0)", "equivalent_wavevectors": 2, "frequency_cm-1": 17, "speed_km_per_s": 2.1, "lifetime_ps": null, "percent_of_heat": null}, {"branch": 3, "at": "q = (0, 1/5, 1/5)", "equivalent_wavevectors": 4, "frequency_cm-1": 45, "speed_km_per_s": 4.0, "lifetime_ps": null, "percent_of_heat": null}, {"branch": 3, "at": "q = (0, 1/5, 0)", "equivalent_wavevectors": 2, "frequency_cm-1": 41, "speed_km_per_s": 5.0, "lifetime_ps": null, "percent_of_heat": null}, {"branch": 1, "at": "q = (1/3, 0, 0)", "equivalent_wavevectors": 2, "frequency_cm-1": 28, "speed_km_per_s": 2.8, "lifetime_ps": null, "percent_of_heat": null}], "heat_capacity_weighted_anharmonic_linewidth_percent_of_frequency": 1.8, "cubic_forces_at_classical_thermal_displacements_percent_of_harmonic": 12, "four_phonon_percent_of_heat_carrying_phonons_scattering": null, "tunnelling_percent_of_conductivity": null}, "ground_state": {"method": "r²SCAN", "program": "dft", "energy_above_hull_meV_per_atom": 0, "magnetic_order": "none"}, "notes_on_the_results": {"notes": ["The isotopes' scattering is by Tamura's formula, with each atom's density of modes from our own sum over 10,416 wavevectors, in place of phono3py's widths.", "The four-phonon rates are our own sum of the golden rule. Beside the quartic constants, their amplitude has the cubic ones in second order, which cancel much of the quartic term where stiff bonds swing.", "Resonances, which the three-phonon rates already count, are subtracted from the four-phonon ones, and a rate that then falls below zero is set to zero.", "The values by direction aren't settled, since the mesh of phonons is too coarse for them.", "The bulk crystal's mean conductivity isn't settled, since in the relaxation-time approximation it changes by 13% between a coarser mesh of phonons and this one. That goes for the figures that rest on it too, and the value in grains and the shares of the heat are only rough.", "In a piezoelectric crystal single modes' lifetimes are sensitive to the dynamical quadrupoles, which are left out. So the listed modes have no lifetimes or shares of the heat, and only the speed is given for the carriers.", "The conductivity would be 7% higher without four-phonon scattering, and 1% lower in the relaxation-time approximation.", "Our own correction for the longest sound waves, which phono3py's mesh samples poorly, gives 12% of the conductivity.", "The grains' walls are taken to scatter every phonon. The conductivity in grains includes 0.34 W/(m K) of tunnelling, which was calculated again with the walls' scattering added to the modes' widths.", "Tunnelling isn't calculated again for the mean values without four-phonon scattering and with one isotope of each element, but is held at 0.34 W/(m K).", "By the fitted force constants, the lowest optical mode at Γ is 35 cm⁻¹, with 53% of its kinetic energy on F (50% on F2) and 38% on O (20% on O3 and 15% on O4); and the lowest mode of the waves that double the cell, at q = (0, 0, 1/2), is 36 cm⁻¹, with 31% of its kinetic energy on O (11% on O4), 29% on Sr, 26% on F (14% on F2 and 12% on F1) and 14% on B. Under 40 cm⁻¹ the fit can be off by tens of cm⁻¹, and can hide a weak instability. A mode can be low because its atoms are heavy, so these shares needn't show which atom is held most loosely.", "A separate calculation of its harmonic spectrum, by frozen waves, found no imaginary mode at its own wavevectors.", "The remaining notes are on the crystal's structure and ground state.", "The crystal's relaxation moved far from the starting structure."]}, "run_times": {"this_property": ["Drawing of randomly displaced supercells: 4 s on 4 vCPUs (AMD EPYC).", "r²SCAN single point, 74 runs: from 7 s (128 atoms, 2 k-points) to 36 s (160 atoms, 2×2×2 k-mesh) on 16 vCPUs, summing to 19 min.", "r²SCAN DFPT permittivity and Born charges with their ground state (32 atoms, 32 k-points, further k-points of its own for the field's response): 20 s on 16 vCPUs (AMD EPYC).", "phono3py and our own script, phonon Boltzmann transport with three-phonon scattering and randomly sampled four-phonon processes, after a fit of force constants to given forces (32 atoms, 150 three-phonon q-points): 17 min on 16 vCPUs (AMD EPYC).", "Together these used 9.7 vCPU-hours."]}}